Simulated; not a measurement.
{"formula": "KPbFe2Br8", "space_group": "C2/m", "property": "effective masses", "method": {"name": "r²SCAN+U+rVV10 without spin–orbit coupling or phonons, as the bare bands' conductivity masses, averaged over each edge's carriers at 300 K", "program": "The DFT code and BoltzTraP2 26.3.1", "known_error": "Our tests don't cover masses that fail their checks, or that are from a gap under 0.1 eV."}, "notes": ["Values are capped at 50 mₑ. A heavier mass is only rough, and the interpolation's noise can make it far too light.", "These masses can depend strongly on the U, and with the same U two codes differed by a quarter in one of our tests. Real carriers in such a crystal may hop as small polarons, which are left out.", "The remaining notes are on the crystal's structure and ground state.", "In our tests on five chlorides and bromides, the gap in r²SCAN with a U was up to 1.5 eV too narrow.", "r²SCAN+U+rVV10 can choose the wrong magnetic order, or give one to a crystal that really has none."], "caution": "Some of these results are doubtful; see the notes after them.", "structure": {"cell": {"a": 10.715, "b": 7.81, "c": 9.831, "beta": 95.79}, "sites": [["K", "2a", 0, 0, 0], ["Pb", "2c", 0, 0, 0.5], ["Fe", "4i", 0.3939, 0, 0.7339], ["Br", "4i", 0.2798, 0, 0.5097], ["Br", "4i", 0.304, 0, 0.9429], ["Br", "8j", 0.0313, 0.2514, 0.7351]], "relaxed_in": "r²SCAN+U+rVV10 (U = 2.5 eV on Fe)", "starting_structure": "a calculated one from the Alexandria database"}, "values": {"electron_mass_mₑ": null, "hole_mass_mₑ": null}, "ground_state": {"method": "r²SCAN+U+rVV10", "program": "dft", "energy_above_hull_meV_per_atom": 95, "magnetic_order": "antiferromagnetic"}, "notes_on_the_results": {"notes": ["Carrier masses, by BoltzTraP2 on the DFT code's bands in r²SCAN+U+rVV10 without spin–orbit coupling, whose gap is 0.07 eV. They are averaged over the carriers in all of a band edge's valleys at 300 K, with one relaxation time, and over magnetic domains. The figures in these notes are only a guide, and aren't given as values.", "Electrons: 4.98 mₑ along a, 9.30 along b and 340 normal to the ab plane, with a harmonic mean of 9.64. Their density-of-states mass, with all bands and valleys, is 7.87 mₑ. At the edge's own wavevector, the next band of its spin lies 1.77 eV higher. Among the states within 0.1 eV of the edge, that vertical distance falls to about 1.68 eV.", "Holes: 57 mₑ along b, 93 at 8° from c and 130 at 8° from the normal to the bc plane, with a harmonic mean of 84. Their density-of-states mass, with all bands and valleys, is 14.0 mₑ. At the edge's own wavevector, the next band of its spin lies 0.90 eV lower. Among the states within 0.1 eV of the edge, that vertical distance falls to about 0.66 eV.", "The magnetic cell is twice as large as the crystal's primitive cell. That folds the bands, so the next band can be the same one, brought from another wavevector.", "With a gap under 0.1 eV the masses are unsure, since a slight error in the levels could close it, or change a light mass greatly."]}, "run_times": {"this_property": ["r²SCAN+U+rVV10 single point with band energies, 5 runs (24 atoms, 128 k-points, spin-polarised): from 67 s (bands at 38 k-points) to 6.2 min (bands at 320 k-points) on 16 vCPUs, summing to 19 min.", "BoltzTraP2, band interpolation and Boltzmann transport (24 atoms, 4 bands, 132 irreducible k-points): 2 s on 4 vCPUs (Intel Xeon).", "Together these used 5.0 vCPU-hours."]}}